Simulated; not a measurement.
{"material": "amorphous La₀.₈Sn₀.₂O₁.₆ on GaN", "family": "amorphous insulators on GaN and silicon carbide", "design": {"channel": "GaN", "host": "La", "guest": "Sn", "share": 0.2, "nitrogen": 0}, "what": "one cell of amorphous La₀.₈Sn₀.₂O₁.₆", "formula": "La28Sn7O56", "method": "Quenched from the melt with the learned potential PET-MAD, which also gave the vibrations, and relaxed with its cell in r²SCAN (our DFT code). The gap with vibrations is from one snapshot, so its difference from the gap at rest is noisy. A gap is at Γ. It passes over one filled level for every 20 anions, and up to as many empty ones that are spread over fewer than ten atoms. The optical permittivity is from r²SCAN in VASP.", "check_against_measurements": {"summary": "Barriers for holes were compared with 18 photoemission values from three groups, mostly of simple oxides on GaN. A change of insulator within one group's values was 0.63 eV off, against 1.03 eV for predicting no change, but among the metal oxides alone it was hardly better than predicting no change. Barriers for electrons failed the same check (1.6 eV off, no better than no change), and oxynitrides, the interface's own dipole and the other properties are unchecked.", "properties": {"barrier for holes": {"bar": "missed, with an error in a change of 0.63 eV, where 0.5 was allowed and predicting no change gives 1.03", "least_change_taken_as_resolved": "0.65 eV"}}, "failed": {"barrier for electrons": "an error in a change of 1.63 eV, against a bar of 0.50 and 1.60 for predicting no change"}}, "known_limit": "Against 12 measured cases on GaN and SiC, ten of this method's conduction edges were within about 0.8 eV, as often high as low. MgO's was about 3 eV too low, and that of an oxide of Al and Ti 1.5 eV too high. So a change in the barrier for electrons between insulators was no better than predicting none.", "caveats": ["By our own rule, a cell is partly crystallised if its cations' strongest Bragg peak is over half a perfect crystal's. Glassy ones have 0.15 to 0.4 of it, and some lie between.", "The hybrid's gaps of these glasses can miss those of real films by about 2 eV either way. Silica's is 9.9 eV against a measured 8.9 (Afanas'ev and Stesmans, 2000), and MgO's barriers on GaN are 2.3 eV for holes and 0.1 for electrons, against a measured 1.2 and 2.8 (Supardan and colleagues, 2019)."], "quench_ps": 14.1, "partly_crystallised": true, "density_g_cm3": 6.542, "optical_permittivity_zz": 4.429, "gap_ev": {"r2scan": 3.156, "hse06": 4.141, "dielectric_dependent_pbe0": 4.666, "dielectric_dependent_pbe0_with_vibrations": 4.773}, "cations": {"La": {"anions_around": 6.964, "median_bond_angstrom": 2.487}, "Sn": {"anions_around": 5.571, "median_bond_angstrom": 2.075}}, "largest_force_left_ev_angstrom": 0.05, "structure_from_learned_potential": {"lattice_angstrom": [[11.233, 0.0, 0.0], [0.0, 11.233, 0.0], [0.0, 0.0, 11.233]], "sites_fractional": [["La", 0.0176, 0.2005, 0.8823], ["O", 0.7874, 0.2396, 0.3125], ["Sn", 0.3402, 0.907, 0.3676], ["La", 0.4883, 0.8819, 0.6806], ["O", 0.065, 0.0452, 0.7549], ["La", 0.2132, 0.3999, 0.7077], ["La", 0.4535, 0.883, 0.0859], ["La", 0.1486, 0.4692, 0.0716], ["O", 0.4972, 0.8281, 0.8914], ["La", 0.5369, 0.1777, 0.1843], ["O", 0.2777, 0.2462, 0.5658], ["O", 0.7142, 0.6342, 0.3505], ["La", 0.0516, 0.4977, 0.4524], ["Sn", 0.8469, 0.2889, 0.6503], ["O", 0.2589, 0.485, 0.5159], ["O", 0.818, 0.4163, 0.7837], ["O", 0.9526, 0.4429, 0.2178], ["La", 0.6694, 0.4146, 0.3882], ["O", 0.0872, 0.6682, 0.13], ["O", 0.0941, 0.0287, 0.0045], ["La", 0.9681, 0.877, 0.3717], ["O", 0.6734, 0.3043, 0.5993], ["La", 0.6333, 0.8306, 0.3358], ["O", 0.0653, 0.5622, 0.6666], ["O", 0.2892, 0.9538, 0.6482], ["Sn", 0.2386, 0.7005, 0.2268], ["Sn", 0.9379, 0.5715, 0.7983], ["O", 0.9442, 0.6692, 0.4049], ["La", 0.8617, 0.6275, 0.1939], ["La", 0.7025, 0.7573, 0.9185], ["O", 0.6159, 0.2672, 0.979], ["La", 0.5124, 0.5594, 0.1526], ["O", 0.8251, 0.1639, 0.786], ["La", 0.4068, 0.2995, 0.9322], ["O", 0.4219, 0.7367, 0.2811], ["O", 0.8423, 0.467, 0.52], ["Sn", 0.9698, 0.2645, 0.2501], ["La", 0.2649, 0.0255, 0.8409], ["O", 0.4729, 0.8545, 0.4782], ["La", 0.3094, 0.3491, 0.3501], ["O", 0.6298, 0.7504, 0.1223], ["O", 0.9915, 0.754, 0.7954], ["O", 0.285, 0.4683, 0.9063], ["O", 0.7794, 0.9783, 0.3191], ["O", 0.0019, 0.0827, 0.2633], ["O", 0.6338, 0.0215, 0.0764], ["O", 0.5678, 0.5671, 0.9156], ["O", 0.3655, 0.6988, 0.673], ["O", 0.025, 0.2946, 0.6688], ["O", 0.4789, 0.4885, 0.3462], ["La", 0.1612, 0.7836, 0.659], ["La", 0.7842, 0.3908, 0.0055], ["O", 0.2439, 0.0531, 0.3835], ["La", 0.0429, 0.8244, 0.9845], ["O", 0.2234, 0.5299, 0.2794], ["O", 0.2189, 0.7705, 0.4066], ["O", 0.3798, 0.0891, 0.0386], ["O", 0.2226, 0.2312, 0.8508], ["O", 0.1405, 0.2843, 0.165], ["O", 0.607, 0.5917, 0.555], ["O", 0.4081, 0.3454, 0.1403], ["La", 0.6219, 0.4831, 0.7276], ["O", 0.9124, 0.8309, 0.1702], ["O", 0.8996, 0.2289, 0.0741], ["O", 0.4734, 0.9875, 0.2702], ["O", 0.3355, 0.6616, 0.0764], ["O", 0.069, 0.2956, 0.3999], ["O", 0.2226, 0.8177, 0.8683], ["O", 0.4998, 0.2525, 0.3813], ["O", 0.4453, 0.3686, 0.7258], ["O", 0.0262, 0.4472, 0.9032], ["La", 0.8436, 0.0217, 0.1215], ["La", 0.6544, 0.0826, 0.8771], ["O", 0.0337, 0.9119, 0.5561], ["O", 0.8453, 0.9249, 0.932], ["O", 0.6943, 0.4642, 0.1714], ["La", 0.1127, 0.1222, 0.5465], ["La", 0.4055, 0.627, 0.4779], ["La", 0.3677, 0.6537, 0.875], ["Sn", 0.7867, 0.6478, 0.5234], ["La", 0.8817, 0.9399, 0.7043], ["O", 0.7822, 0.8256, 0.5079], ["O", 0.2483, 0.8791, 0.1906], ["O", 0.6804, 0.9142, 0.7497], ["O", 0.8795, 0.1355, 0.5444], ["La", 0.4716, 0.2081, 0.5932], ["O", 0.4761, 0.0909, 0.7696], ["O", 0.7917, 0.6463, 0.71], ["Sn", 0.7325, 0.1104, 0.4378], ["La", 0.1984, 0.0869, 0.1684], ["O", 0.8516, 0.6103, 0.9668]]}, "structure_after_r2scan": {"lattice_angstrom": [[11.264, -0.173, 0.241], [-0.173, 11.342, 0.317], [0.241, 0.317, 11.176]], "sites_fractional": [["La", 0.028, 0.2062, 0.8922], ["O", 0.8147, 0.2717, 0.3319], ["Sn", 0.3387, 0.9319, 0.4136], ["La", 0.5258, 0.8736, 0.6633], ["O", 0.0789, 0.0609, 0.7477], ["La", 0.2146, 0.4066, 0.7109], ["La", 0.4391, 0.8826, 0.0744], ["La", 0.1335, 0.4898, 0.0694], ["O", 0.504, 0.8215, 0.8825], ["La", 0.555, 0.1562, 0.1924], ["O", 0.275, 0.254, 0.5571], ["O", 0.7097, 0.631, 0.3573], ["La", 0.0449, 0.5013, 0.4629], ["Sn", 0.8493, 0.3103, 0.665], ["O", 0.2482, 0.4974, 0.5199], ["O", 0.8091, 0.4197, 0.796], ["O", 0.9483, 0.4441, 0.1944], ["La", 0.673, 0.4209, 0.3909], ["O", 0.0713, 0.6825, 0.15], ["O", 0.0776, 0.0367, 0.0127], ["La", 0.9348, 0.8994, 0.3986], ["O", 0.7009, 0.2525, 0.5878], ["La", 0.6335, 0.8331, 0.3099], ["O", 0.0622, 0.5665, 0.6676], ["O", 0.319, 0.9651, 0.5927], ["Sn", 0.2367, 0.7103, 0.2315], ["Sn", 0.9362, 0.5779, 0.8038], ["O", 0.9376, 0.6761, 0.4331], ["La", 0.8582, 0.635, 0.1961], ["La", 0.7074, 0.7612, 0.9207], ["O", 0.6092, 0.2664, 0.9834], ["La", 0.5089, 0.5643, 0.1513], ["O", 0.8382, 0.1692, 0.7926], ["La", 0.3953, 0.2971, 0.9529], ["O", 0.4239, 0.7162, 0.2647], ["O", 0.8314, 0.4621, 0.5412], ["Sn", 0.9774, 0.2673, 0.2401], ["La", 0.2776, 0.032, 0.8085], ["O", 0.4856, 0.8427, 0.4644], ["La", 0.2892, 0.3491, 0.3464], ["O", 0.6321, 0.7338, 0.1177], ["O", 0.0062, 0.7491, 0.8037], ["O", 0.2838, 0.4666, 0.9091], ["O", 0.728, 0.025, 0.3139], ["O", 0.9968, 0.0854, 0.2692], ["O", 0.635, 0.0058, 0.0674], ["O", 0.5578, 0.5647, 0.926], ["O", 0.3692, 0.6975, 0.666], ["O", 0.0242, 0.3082, 0.6467], ["O", 0.4726, 0.4571, 0.3606], ["La", 0.1641, 0.7695, 0.6482], ["La", 0.7864, 0.3913, 0.021], ["O", 0.2386, 0.0705, 0.3725], ["La", 0.0672, 0.8313, 0.9874], ["O", 0.2145, 0.5337, 0.2793], ["O", 0.2333, 0.7796, 0.4067], ["O", 0.379, 0.074, 0.0003], ["O", 0.2324, 0.2302, 0.8455], ["O", 0.1353, 0.2867, 0.1342], ["O", 0.6032, 0.5851, 0.5706], ["O", 0.3929, 0.2778, 0.1702], ["La", 0.6168, 0.4844, 0.7505], ["O", 0.8612, 0.8371, 0.2175], ["O", 0.8908, 0.2264, 0.0791], ["O", 0.4462, 0.9837, 0.2641], ["O", 0.3146, 0.6614, 0.07], ["O", 0.0744, 0.3043, 0.3861], ["O", 0.2335, 0.8322, 0.8518], ["O", 0.5768, 0.1974, 0.4044], ["O", 0.4551, 0.3577, 0.7317], ["O", 0.0226, 0.4438, 0.8982], ["La", 0.852, 0.0176, 0.1137], ["La", 0.6447, 0.0928, 0.869], ["O", 0.047, 0.9075, 0.5632], ["O", 0.8666, 0.9064, 0.9427], ["O", 0.6834, 0.4624, 0.1815], ["La", 0.1043, 0.1311, 0.5331], ["La", 0.4121, 0.6239, 0.4727], ["La", 0.3694, 0.6582, 0.8711], ["Sn", 0.7769, 0.6522, 0.5298], ["La", 0.9007, 0.9467, 0.7225], ["O", 0.7478, 0.8272, 0.5038], ["O", 0.2315, 0.8772, 0.1548], ["O", 0.6973, 0.9253, 0.7595], ["O", 0.8767, 0.0754, 0.5299], ["La", 0.4646, 0.2146, 0.5917], ["O", 0.4902, 0.0707, 0.7373], ["O", 0.7924, 0.6536, 0.7155], ["Sn", 0.7448, 0.1419, 0.4406], ["La", 0.2096, 0.0874, 0.162], ["O", 0.8502, 0.6053, 0.9716]]}, "run_times": ["r²SCAN and HSE06 on the channel's crystal in our DFT code (4 atoms): 11 s on 16 vCPUs (Intel Xeon).", "melt, quench and vibrations of the glass with PET-MAD, 6 runs (91 atoms): 1,310 to 1,636 s each on 4 vCPUs (AMD EPYC).", "r²SCAN relaxation of the glass in our DFT code, 6 runs (91 atoms): 396 to 929 s each on 16 vCPUs (Intel Xeon).", "levels of the glass in our DFT code, once with HSE06 and twice with dielectric-dependent PBE0, 6 runs (91 atoms): 290 to 1,377 s each on 16 vCPUs (Intel Xeon).", "melt and quench of the insulator on the channel with PET-MAD, 10 runs (281 atoms): 1,137 to 1,614 s each on 16 vCPUs (AMD EPYC).", "r²SCAN relaxation of the stack in our DFT code, 10 runs (371 atoms): 678 to 2,433 s each on 16 vCPUs (AMD EPYC, Intel Xeon)."]}